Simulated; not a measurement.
{"formula": "NaAlSeS", "space_group": "I2_12_12_1", "property": "spin–orbit splittings at the band edges", "method": {"name": "r²SCAN with spin–orbit coupling", "program": "dft", "known_error": "In our tests on 11 semiconductors with no atom heavier than tellurium, r²SCAN's split-off energies were typically 5% under the measured ones (in Carrier and Wei, arXiv:cond-mat/0403409), while its gaps are usually too narrow, and its spin splittings have had only one test against measurement (Sakano et al., arXiv:1205.3005)."}, "notes": ["The bands, and so the gap, were made self-consistent with spin–orbit coupling, with no atom moved.", "Coordinates of k are in the reciprocal axes of the conventional cell.", "The remaining notes are on the crystal's structure and ground state.", "The gap in r²SCAN is typically 20 to 30% too narrow, by our tests."], "caution": "The crystal's structure or ground state is in some doubt; see the notes after the results.", "structure": {"cell": {"a": 6.351, "b": 6.513, "c": 9.37}, "sites": [["Na", "4c", 0, 0.25, 0.1026], ["Al", "4c", 0, 0.25, 0.6189], ["Se", "4a", 0.695, 0, 0.25], ["S", "4b", 0.25, 0.928, 0]], "relaxed_in": "r²SCAN", "starting_structure": "a calculated one from the Open Quantum Materials Database"}, "values": {"r²SCAN_gap_without_the_coupling_eV": 3.81, "r²SCAN_gap_with_the_coupling_eV": 3.77, "valence_top_at": "near k = (0, 0.25, 1)", "conduction_bottom_at": "Γ", "valence_spin_splitting_meV": 68, "conduction_spin_splitting_meV": 0, "conduction_spin_splitting_coefficient_α_eV_Å": "under 0.05"}, "ground_state": {"method": "r²SCAN", "program": "dft", "energy_above_hull_meV_per_atom": 7, "magnetic_order": "none"}, "notes_on_the_results": {"notes": ["Without the coupling, neither edge is a threefold level that lies clear of the other bands, so no split-off energy is given.", "Spins at the valence edge: the band's two branches lie 68 meV apart, with their spins along [0 1 0]. The edge is a valley away from the k-points at which time reversal makes them meet, so it has no linear coefficient. Of such points the band comes nearest to the edge at Γ, 10 meV lower, near which its branches part by 2αk, with α of 0.13 eV Å along [0 1 0] and next to nothing across it.", "Spins at the conduction edge: the band's two branches lie within 1 meV of each other. Near Γ they have no splitting that is linear in k, or one with a coefficient under 0.05 eV Å.", "The remaining notes are on the crystal's structure and ground state.", "The crystal lies 7 meV per atom above another structure of this formula, one from our own calculations in space group Pnma."]}, "run_times": {"this_property": ["r²SCAN+SOC single point with band energies (8 atoms, 48 k-points, with a search for the band edges over many further k-points): 18 s on 16 vCPUs (Intel Xeon)."]}}